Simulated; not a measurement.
{"material": "Ibam Ti₆Ge₅(011) on P2₁/m MoTe₂(001)", "family": "joints between two conductors", "design": {"substrate": "MoTe2 P2_1/m", "film": "Ti6Ge5", "fit": 1}, "method": "One abrupt interface between two stoichiometric slabs in vacuum, at 0 K, with the film strained to the substrate. Indices are on the axes of each space group's standard setting. Each crystal was relaxed beforehand in r²SCAN+rVV10 in VASP. The learned potential PET-MAD ranked its faces and endings, and with D3 chose the arrangement, and but for magnetic metals and some other magnets set the film's thinning and inner displacements and each slab's far face, which DFT holds as they are. r²SCAN+rVV10 in our DFT code (PAW, 480 eV, dipole correction) relaxed up to 6 Å on each side of the interface, and the same atoms of each slab alone, for up to three pairs of endings. The values are those of the pair with the highest work of separation less the cost of its two cuts, which is the potential's less what the bare slabs gain in DFT.", "check_against_measurements": {"summary": "The works were compared with published values for 30 pairs. The 6 pairs of solid elements, whose values rest on estimated surface energies, were 0.27 J/m² off (root mean square), but the 24 of a metal on a carbide, nitride or boride, mostly measured as liquid drops and then raised by 28% (the median by which the solid metals' calculated surface energies exceed their liquids' measured surface tensions), were 1.3 J/m² too high on average, and their differences hardly beat predicting none (1.15 against 1.26 J/m²). The work functions of 41 faces, nearly all of elements, were 0.31 eV off, and 0.11 eV too low on average. Works between other compounds, and the distance, are unchecked. About a fifth of the library was added after this comparison: most of its magnets, ordered alloys and semimetals, every crystal of over 24 atoms, and those with Pr, Nd or a noble gas.", "properties": {"work of separation": {"bar": "missed, with an error in a change of 1.18 J/m², against a bar of 0.45 and 1.44 for predicting no change", "least_change_taken_as_resolved": "1.45 J/m²"}, "contact potential": {"bar": "missed, with an error in a change of 0.41 eV, against a bar of 0.30 and 0.82 for predicting no change", "least_change_taken_as_resolved": "0.45 eV"}}}, "warnings": ["Nothing tests how far the two crystals would react in time, or whether this interface could be grown. Other faces, endings or oxygen contents can give very different values."], "caution": "Some of these results are doubtful; see the notes after them.", "substrate": {"formula": "MoTe2", "space_group": "P2_1/m", "lattice_lengths_A": [6.331, 3.497, 14.167], "face": "(001)", "cells_in_the_ending": 1, "outer_planes_before_relaxing": "Te, Te at 0.6 Å, Mo₂ at 2.1 Å", "on_the_relaxed_bare_face": "each element's outermost atom lies at a depth of 0.0 Å for Te and 1.9 Å for Mo", "bare_work_function_eV": 4.76}, "film": {"formula": "Ti6Ge5", "space_group": "Ibam", "lattice_lengths_A": [7.916, 16.842, 5.202], "face": "(011)", "cells_in_the_ending": 1, "outer_planes_before_relaxing": "Ti, Ti₂Ge at 0.4 Å, Ti₂Ge at 1.0 Å, Ti at 1.4 Å", "on_the_relaxed_bare_face": "each element's outermost atom lies at a depth of 0.0 Å for Ge and 0.4 Å for Ti", "note": "The lattice lengths are the unstrained crystal's, and the bare levels the strained film's.", "bare_work_function_eV": 4.0}, "fit": "2 cells of Ti₆Ge₅(011) on 6 of MoTe₂(001), with [1-11] along [1-20], in 132.8 Å² and 182 atoms; the film is strained by −1.7% and −3.2% in the plane and +1.7% along its normal", "values": {"work_of_separation_J_per_m2": 1.31, "shortest_distance_across_A": 2.65, "contact_potential_eV": -0.77}, "standard_errors": {}, "definitions": {"work_of_separation_J_per_m2": "The energy to part the interface into two relaxed slabs, with the film still strained.", "shortest_distance_across_A": "The shortest distance between an atom of the substrate and one of the film.", "contact_potential_eV": "The film's work function less the substrate's, on the bare faces that join."}, "search": ["the learned potential PET-MAD, with D3's dispersion, relaxed 96 placings of 6 pairs of endings, and has a work of separation of 1.67 J/m² for this one", "MoTe₂ ends, before relaxing and in one cell of its face, in Te, Te at 0.6 Å, Mo₂ at 2.1 Å", "Ti₆Ge₅ ends, before relaxing and in one cell of its face, in Ti, Ti₂Ge at 0.4 Å, Ti₂Ge at 1.0 Å, Ti at 1.4 Å"], "other_endings": ["in the same DFT with MoTe₂ ending in another arrangement of the same planes, which ranks 0.00 J/m² behind: contact potential −0.77 eV and work of separation 1.31 J/m², with a bare work function of 4.76 eV for MoTe₂ and Ti–Te nearest across (its joined cell's furthest atom, of Te, moved 1.15 Å; less sure, for a rearranged bare slab)", "in the same DFT with Ti₆Ge₅ ending in Ge, Ti at 0.3 Å, Ti₂Ge at 0.7 Å, Ti₂Ge at 1.4 Å (the cut goes through a plane of Ge₂, and leaves it partly filled, with Ge), which ranks 0.28 J/m² behind: contact potential −0.26 eV and work of separation 0.93 J/m², with a bare work function of 4.50 eV for Ti₆Ge₅ and Ti–Te nearest across (its joined cell's furthest atom, of Ge, moved 0.59 Å)", "another pair of endings ties with the first, in this ranking or in the potential's alone, so its values could have come first"], "bonding": "shortest distance across 2.65 Å (Ti–Te, the film's atom first); contacts within 1.17 times their covalent radii and 0.7 Å of both atoms' shortest: Ti–Te 18.8 per nm² at 2.65–3.42 Å, Ge–Te 1.5 per nm² at 2.80–2.99 Å", "structure": {"cell_A": [[6.995, 6.331, 0.0], [-6.995, 12.662, 0.0], [0.0, 0.0, 38.4]], "symbols": "Te Te Mo Mo Te Te Te Te Mo Mo Te Te Te Te Mo Mo Te Te Te Te Mo Mo Te Te Te Te Mo Mo Te Te Te Te Mo Mo Te Te Te Te Mo Mo Te Te Te Te Mo Mo Te Te Te Te Mo Mo Te Te Te Te Mo Mo Te Te Te Te Mo Mo Te Te Te Te Mo Mo Te Te Ge Ge Ge Ti Ge Ti Ti Ti Ti Ge Ti Ge Ge Ge Ti Ge Ti Ti Ti Ti Ge Ti Ge Ge Ge Ti Ge Ti Ti Ti Ti Ge Ti Ge Ge Ge Ti Ge Ti Ti Ti Ti Ge Ti Ge Ge Ge Ti Ge Ti Ti Ti Ti Ge Ti Ge Ge Ge Ti Ge Ti Ti Ti Ti Ge Ti Ge Ge Ge Ti Ge Ti Ti Ti Ti Ge Ti Ge Ge Ge Ti Ge Ti Ti Ti Ti Ge Ti Ge Ge Ge Ti Ge Ti Ti Ti Ti Ge Ti Ge Ge Ge Ti Ge Ti Ti Ti Ti Ge Ti", "substrate_atoms": 72, "positions_from_the_learned_potential_A": [[-2.62, 11.37, 6.96], [-0.87, 8.23, 7.53], [-0.87, 10.71, 8.91], [-2.62, 6.66, 9.11], [-2.62, 9.13, 10.46], [-0.87, 12.33, 11.06], [-0.9, 9.74, 13.87], [-2.74, 12.99, 14.48], [-2.46, 10.54, 15.9], [-1.1, 8.08, 15.96], [-0.83, 11.99, 17.58], [-2.54, 9.02, 18.09], [4.38, 5.04, 6.96], [-0.87, 14.56, 7.53], [-0.87, 17.04, 8.91], [-2.62, 12.99, 9.11], [-2.62, 15.46, 10.46], [6.12, 6.0, 11.06], [-0.8, 16.05, 13.93], [4.49, 6.51, 14.42], [-2.35, 16.71, 15.96], [-1.11, 14.4, 16.05], [6.15, 5.66, 17.55], [-2.35, 15.21, 18.42], [0.88, 5.04, 6.96], [-4.37, 14.56, 7.53], [2.63, 4.38, 8.91], [-6.12, 12.99, 9.11], [0.88, 2.8, 10.46], [2.62, 6.0, 11.06], [2.61, 3.43, 14.23], [0.8, 6.57, 14.53], [0.62, 4.07, 15.99], [-4.21, 14.47, 16.37], [2.65, 5.53, 17.16], [0.69, 2.55, 18.26], [0.88, 11.37, 6.96], [2.63, 8.23, 7.53], [2.63, 10.71, 8.91], [0.87, 6.66, 9.11], [0.88, 9.13, 10.46], [2.62, 12.33, 11.06], [2.62, 9.84, 14.02], [0.86, 13.03, 14.56], [0.68, 10.52, 15.86], [2.81, 8.02, 15.93], [2.66, 11.95, 17.31], [0.87, 8.66, 17.69], [-6.12, 11.37, 6.96], [-4.37, 8.23, 7.53], [-4.37, 10.71, 8.91], [0.87, 12.99, 9.11], [0.88, 15.46, 10.46], [-4.37, 12.33, 11.06], [-4.34, 9.84, 14.04], [-6.06, 13.03, 14.75], [0.81, 16.81, 15.94], [-4.05, 8.07, 16.0], [-4.32, 11.95, 17.56], [0.96, 14.89, 17.71], [-2.62, 5.04, 6.96], [-0.87, 1.9, 7.53], [-0.87, 4.38, 8.91], [4.37, 6.66, 9.11], [4.37, 9.13, 10.46], [-0.87, 6.0, 11.06], [-0.88, 3.3, 13.96], [-2.59, 6.5, 14.35], [4.5, 10.4, 15.95], [5.96, 8.07, 16.17], [-0.95, 5.65, 17.58], [4.18, 8.69, 18.11], [0.41, 0.37, 31.44], [-3.55, 15.68, 31.37], [-3.36, 10.09, 31.2], [-1.73, 8.18, 30.76], [-0.07, 6.29, 30.57], [2.21, 5.07, 30.5], [5.63, 8.26, 30.66], [-5.42, 11.22, 30.17], [-2.0, 4.89, 29.83], [0.27, 3.67, 29.83], [1.87, 1.7, 29.52], [-3.34, 12.38, 29.12], [3.72, 3.73, 28.92], [6.65, 6.48, 28.92], [4.05, 6.47, 28.33], [1.52, 6.39, 28.15], [-0.89, 7.37, 27.98], [-0.99, 2.51, 28.0], [-5.27, 11.97, 27.45], [1.65, 4.02, 27.38], [-0.75, 4.99, 27.37], [-3.25, 14.35, 26.96], [1.13, 1.68, 26.64], [4.02, 4.43, 26.43], [-2.88, 11.65, 26.29], [5.83, 6.47, 25.93], [0.43, 7.65, 25.55], [2.78, 6.51, 25.53], [-0.7, 3.26, 25.5], [-4.93, 12.62, 24.9], [-1.41, 6.2, 24.87], [0.94, 5.05, 24.87], [2.5, 3.05, 24.46], [-2.75, 13.73, 24.09], [4.33, 5.13, 23.96], [0.24, 1.53, 23.81], [-2.38, 11.03, 23.39], [-4.88, 10.88, 22.98], [-0.3, 18.19, 23.04], [-0.3, 3.92, 22.97], [-4.69, 13.34, 22.37], [2.24, 5.36, 22.46], [-0.18, 6.33, 22.2], [-2.68, 15.77, 22.1], [1.75, 3.06, 21.51], [4.63, 5.88, 21.45], [-2.34, 13.0, 21.27], [-0.48, 1.52, 21.13], [-6.01, 12.16, 20.57], [-3.55, 11.0, 20.29], [-0.12, 4.6, 20.23], [-4.33, 13.89, 19.72], [-0.88, 7.53, 19.77], [1.51, 6.47, 20.03], [3.1, 4.54, 19.73], [0.41, 9.87, 31.44], [3.44, 12.52, 31.37], [3.63, 6.92, 31.2], [5.26, 5.01, 30.76], [-0.07, 15.78, 30.57], [2.21, 14.57, 30.5], [-1.37, 11.42, 30.66], [1.58, 8.06, 30.17], [-2.0, 14.38, 29.83], [0.27, 13.17, 29.83], [1.87, 11.2, 29.52], [3.66, 9.21, 29.12], [-3.27, 6.89, 28.92], [-0.35, 9.65, 28.92], [-2.94, 9.64, 28.33], [1.52, 15.88, 28.15], [-0.89, 16.87, 27.98], [-0.99, 12.0, 28.0], [1.72, 8.8, 27.45], [1.65, 13.52, 27.38], [-0.75, 14.48, 27.37], [3.74, 11.18, 26.96], [1.13, 11.18, 26.64], [-2.97, 7.6, 26.43], [4.11, 8.48, 26.29], [-1.16, 9.64, 25.93], [0.43, 17.15, 25.55], [-4.21, 9.68, 25.53], [-0.7, 12.75, 25.5], [2.07, 9.48, 24.92], [-1.41, 15.68, 24.88], [0.93, 14.53, 24.84], [2.5, 12.54, 24.48], [4.26, 10.58, 24.08], [-2.68, 8.27, 23.93], [0.22, 11.01, 23.81], [4.63, 7.88, 23.43], [2.11, 7.75, 23.04], [-0.31, 8.69, 23.03], [-0.38, 13.36, 22.92], [2.33, 10.21, 22.4], [2.23, 14.78, 22.43], [-0.18, 15.78, 22.3], [-2.72, 6.23, 21.99], [1.64, 12.51, 21.42], [-2.38, 8.97, 21.38], [4.77, 9.91, 21.38], [-0.56, 10.96, 21.1], [1.05, 9.02, 20.62], [3.45, 7.92, 20.65], [-0.2, 14.04, 20.19], [2.93, 10.86, 19.85], [-1.02, 17.05, 20.01], [1.38, 16.01, 20.23], [-4.16, 7.55, 19.63]], "relaxed_positions_A": [[-2.62, 11.37, 6.96], [-0.87, 8.23, 7.53], [-0.87, 10.71, 8.91], [-2.62, 6.66, 9.11], [-2.62, 9.13, 10.46], [-0.87, 12.33, 11.06], [-0.92, 9.72, 14.0], [-2.72, 12.95, 14.61], [-2.59, 10.47, 15.99], [-1.14, 8.06, 16.09], [-0.84, 11.97, 17.57], [-2.53, 9.02, 18.2], [4.38, 5.04, 6.96], [-0.87, 14.56, 7.53], [-0.87, 17.04, 8.91], [-2.62, 12.99, 9.11], [-2.62, 15.46, 10.46], [6.12, 6.0, 11.06], [-0.82, 16.07, 14.06], [4.48, 6.5, 14.59], [-2.4, 16.71, 16.1], [-1.04, 14.38, 16.13], [6.17, 5.62, 17.64], [-2.33, 15.17, 18.47], [0.88, 5.04, 6.96], [-4.37, 14.56, 7.53], [2.63, 4.38, 8.91], [-6.12, 12.99, 9.11], [0.88, 2.8, 10.46], [2.62, 6.0, 11.06], [2.59, 3.43, 14.37], [0.79, 6.55, 14.72], [0.65, 4.06, 16.21], [-4.25, 14.44, 16.46], [2.64, 5.54, 17.38], [0.7, 2.51, 18.48], [0.88, 11.37, 6.96], [2.63, 8.23, 7.53], [2.63, 10.71, 8.91], [0.87, 6.66, 9.11], [0.88, 9.13, 10.46], [2.62, 12.33, 11.06], [2.62, 9.7, 14.05], [0.86, 12.97, 14.62], [0.79, 10.43, 15.93], [2.81, 8.01, 16.11], [2.6, 11.97, 17.46], [0.82, 8.62, 17.81], [-6.12, 11.37, 6.96], [-4.37, 8.23, 7.53], [-4.37, 10.71, 8.91], [0.87, 12.99, 9.11], [0.88, 15.46, 10.46], [-4.37, 12.33, 11.06], [-4.37, 9.75, 14.08], [-6.07, 13.0, 14.85], [0.9, 16.78, 16.06], [-4.14, 8.06, 16.14], [-4.3, 11.95, 17.71], [0.92, 14.89, 17.88], [-2.62, 5.04, 6.96], [-0.87, 1.9, 7.53], [-0.87, 4.38, 8.91], [4.37, 6.66, 9.11], [4.37, 9.13, 10.46], [-0.87, 6.0, 11.06], [-0.89, 3.34, 14.17], [-2.64, 6.45, 14.52], [4.34, 10.34, 16.07], [6.01, 8.07, 16.33], [-1.05, 5.58, 17.8], [4.21, 8.64, 18.27], [0.45, 0.33, 31.65], [-3.52, 15.64, 31.58], [-3.33, 10.04, 31.41], [-1.7, 8.13, 30.97], [-0.04, 6.24, 30.78], [2.25, 5.03, 30.71], [5.66, 8.21, 30.87], [-5.38, 11.18, 30.38], [-1.96, 4.84, 30.04], [0.31, 3.63, 30.04], [1.91, 1.66, 29.73], [-3.3, 12.33, 29.33], [3.76, 3.68, 29.13], [6.68, 6.44, 29.13], [4.09, 6.43, 28.54], [1.56, 6.34, 28.36], [-0.85, 7.33, 28.19], [-0.95, 2.46, 28.21], [-5.23, 11.92, 27.66], [1.68, 3.98, 27.59], [-0.72, 4.94, 27.57], [-3.22, 14.3, 27.17], [1.16, 1.64, 26.85], [4.06, 4.39, 26.64], [-2.85, 11.6, 26.5], [5.87, 6.43, 26.14], [0.46, 7.61, 25.76], [2.82, 6.47, 25.73], [-0.67, 3.21, 25.71], [-4.9, 12.58, 25.1], [-1.39, 6.16, 25.08], [0.98, 5.02, 25.08], [2.52, 3.0, 24.68], [-2.71, 13.67, 24.25], [4.35, 5.1, 24.15], [0.25, 1.47, 24.03], [-2.4, 10.97, 23.61], [-4.88, 10.82, 23.18], [-0.29, 18.14, 23.21], [-0.24, 3.87, 23.17], [-4.68, 13.31, 22.54], [2.28, 5.32, 22.64], [-0.14, 6.29, 22.4], [-2.65, 15.75, 22.29], [1.79, 3.02, 21.66], [4.66, 5.85, 21.6], [-2.3, 12.96, 21.49], [-0.44, 1.44, 21.35], [-5.97, 12.1, 20.73], [-3.5, 10.97, 20.48], [-0.17, 4.57, 20.41], [-4.24, 13.87, 19.89], [-0.92, 7.47, 19.92], [1.51, 6.44, 20.25], [3.12, 4.48, 19.9], [0.45, 9.82, 31.65], [3.47, 12.47, 31.58], [3.67, 6.88, 31.41], [5.3, 4.97, 30.97], [-0.04, 15.74, 30.78], [2.25, 14.53, 30.71], [-1.33, 11.38, 30.87], [1.61, 8.01, 30.38], [-1.96, 14.34, 30.04], [0.31, 13.12, 30.04], [1.91, 11.15, 29.73], [3.69, 9.17, 29.33], [-3.24, 6.85, 29.13], [-0.31, 9.6, 29.13], [-2.9, 9.59, 28.54], [1.56, 15.84, 28.36], [-0.85, 16.82, 28.19], [-0.95, 11.96, 28.21], [1.76, 8.76, 27.66], [1.68, 13.47, 27.59], [-0.72, 14.44, 27.57], [3.78, 11.14, 27.17], [1.16, 11.14, 26.85], [-2.94, 7.55, 26.64], [4.15, 8.44, 26.5], [-1.13, 9.6, 26.14], [0.46, 17.11, 25.76], [-4.18, 9.63, 25.73], [-0.67, 12.71, 25.71], [2.09, 9.44, 25.1], [-1.4, 15.64, 25.08], [0.96, 14.5, 25.03], [2.52, 12.5, 24.73], [4.29, 10.54, 24.25], [-2.67, 8.22, 24.13], [0.24, 10.96, 24.02], [4.63, 7.82, 23.62], [2.11, 7.73, 23.2], [-0.32, 8.64, 23.25], [-0.28, 13.3, 23.09], [2.35, 10.2, 22.5], [2.24, 14.71, 22.6], [-0.16, 15.74, 22.48], [-2.66, 6.22, 22.2], [1.68, 12.46, 21.42], [-2.37, 8.93, 21.57], [4.83, 9.82, 21.62], [-0.56, 10.87, 21.34], [1.07, 8.97, 20.76], [3.46, 7.91, 20.82], [-0.26, 14.06, 20.34], [3.46, 11.09, 19.9], [-1.0, 17.01, 20.14], [1.42, 15.97, 20.42], [-4.11, 7.56, 19.75]], "largest_force_eV_per_A": 0.059}, "notes_on_the_results": {"warnings": ["MoTe₂ has few states at its Fermi level, which its faces, strain or doping can therefore move, and it's calculated without spin–orbit coupling.", "Alone, the slab of Ti₆Ge₅ has rearranged, moving an atom of Ti by 1.4 Å. Its bare levels are that slab's, and the work is measured against it."]}, "run_times": ["structure search with the learned potential PET-MAD and D3 (182 atoms): 424 s on 16 vCPUs (Intel Xeon).", "r²SCAN+rVV10 relaxation of a slab in our DFT code, 7 runs (72 to 182 atoms): 61 to 4,042 s each on 16 vCPUs (AMD EPYC, Intel Xeon).", "r²SCAN+rVV10 single point of a slab in our DFT code, 3 runs (182 atoms): 303 to 513 s each on 60 vCPUs (AMD EPYC, Intel Xeon).", "r²SCAN+rVV10 single point of a slab in our DFT code, 4 runs (72 to 110 atoms): 145 to 413 s each on 16 vCPUs (Intel Xeon)."]}